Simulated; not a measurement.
{"formula": "KPu2F8", "space_group": "C2/m", "property": "relaxed structure and formation energy", "method": {"name": "r²SCAN+U (U = 1 eV on Pu)", "program": "dft", "known_error": "On 18 oxides and halides of Np and Pu in our tests, each left out of the fit of its elements' energies, it missed measured formation enthalpies by 0.04 eV per atom on average, but, partly against estimated enthalpies, it put some halides 0.05 to 0.27 too low."}, "notes": ["A learned potential took the relaxation's first steps, and DFT finished it. No distortion of lower symmetry was looked for, except any that an order of spins or orbitals brings, so the crystal may be unstable against one.", "The values with spin–orbit coupling rest on a further run, with no atom moved and the spins started along c. All the others leave it out.", "The hull is built from a list of measured and predicted phases of these elements, in the same method. Most of those were relaxed by a learned potential and then loosely by DFT, which in a few left the potential's cell as it was.", "The energies of the metals with a U, and of O₂, F₂ and Cl₂, each have a shift that is fitted to measured formation enthalpies.", "The density takes Pu's mass number as 244.", "The states at the Fermi level are averaged over about 0.1 eV.", "A label such as F1 counts that element's sites, in the structure's order.", "The formation energy is relative to bcc K, Pu's fitted energy and F₂'s fitted energy.", "Our list of phases has no other structure of this formula, so none was compared.", "The moments on plutonium are the spins alone, without the orbital moment, which opposes the spin and is usually as large or larger. The real moments on plutonium, and their order, may be quite different, or they may vanish.", "Plutonium has no stable isotope, so this crystal is radioactive.", "The formation energy isn't corrected for spin–orbit coupling.", "r²SCAN+U can choose the wrong magnetic order, or give one to a crystal that really has none."], "caution": "Some of these results are doubtful; see the notes after them.", "values": {"formation_energy_eV_per_atom": -3.904, "energy_above_hull_meV_per_atom": 14, "band_gap_eV": 0.0, "states_at_fermi_level_per_eV_per_atom": 0.76, "unenhanced_sommerfeld_coefficient_mJ_per_K2_per_mol_of_atoms": 1.8, "density_g_per_cm3": 6.78, "volume_Å3_per_atom": 15.12, "magnetic_order": "ferromagnetic", "kind_of_order_is_decided_in_this_method": false, "net_moment_μB_per_formula_unit": 9.0, "band_gap_with_spin_orbit_eV": 0.0, "states_at_fermi_level_with_spin_orbit_per_eV_per_atom": 0.76, "dimensions_of_bonding": 3, "is_polar": false, "nearest_neighbours_Å": {"Pu–F": 2.3, "K–F": 2.76}, "neighbours": {"K": "12 F at 2.76 to 3.09 Å [KF₁₂ cuboctahedron]", "Pu": "8 F at 2.30 to 2.35 Å", "F1": "2 Pu at 2.31 Å (144° apart) and 1 K at 2.78 Å", "F2": "2 Pu at 2.32 Å (112° apart) and 1 K at 2.76 Å", "F3": "2 Pu at 2.30 and 2.35 Å (113° apart) and 2 K at 2.94 and 3.09 Å"}, "shortest_distances_of_other_pairs_Å": {"Pu–Pu": 3.84}, "lowest_mixture_of_other_formulas": [{"formula": "K7Pu6F31", "space_group": "R3", "share_of_atoms": 0.5, "formation_energy_eV_per_atom": -3.721, "structure_is_by_analogy": true}, {"formula": "PuF3", "space_group": "P6_3cm", "share_of_atoms": 0.364, "formation_energy_eV_per_atom": -4.229, "structure_is_by_analogy": true}, {"formula": "KPu2F9", "space_group": "Pnma", "share_of_atoms": 0.136, "formation_energy_eV_per_atom": -3.816, "structure_is_from": "the Materials Project"}], "energy_above_that_mixture_meV_per_atom": 14}, "structure": {"cell": {"a": 7.112, "b": 10.832, "c": 4.388, "beta": 100.28}, "sites": [["K", "2a", 0, 0, 0], ["Pu", "4h", 0, 0.3229, 0.5], ["F", "4g", 0, 0.2564, 0], ["F", "4i", 0.3878, 0, 0.2304], ["F", "8j", 0.192, 0.1452, 0.5784]], "relaxed_in": "r²SCAN+U (U = 1 eV on Pu)", "before_relaxation": {"source": "a calculated one from the Alexandria database", "space_group": "C2/m", "cell": {"a": 7.134, "b": 10.985, "c": 4.452, "beta": 98.47}, "sites": [["K", "2a", 0, 0, 0], ["Pu", "4h", 0, 0.3237, 0.5], ["F", "4g", 0, 0.2673, 0], ["F", "4i", 0.3885, 0, 0.2435], ["F", "8j", 0.1899, 0.1475, 0.5823]]}}, "notes_on_the_results": {"notes": ["Through its 8 F, Pu shares edges with 3 Pu, and corners with 2 Pu. That count leaves out K.", "The relaxed crystal is itself among the listed phases, one from Alexandria.", "The magnetic order is undecided, since the lowest states are too close to rank with confidence.", "An order of the f orbitals shifts atoms by up to 0.04 Å, which is averaged out in the structure that is given. Before that averaging, Pu has 8 F at 2.29 to 2.36 Å.", "Occupations of the f shells' natural orbitals, out of 1 for each spin, with U = 1 eV on Pu: Pu, majority 0.99 × 4, 0.53, 0.08, 0.05 and minority 0.07, 0.04, 0.03 × 4, 0.02. These 5f orbitals are found without spin–orbit coupling, which would mix them, so the real states are combinations of them.", "The electrons with a U may settle in several states, and this is the lowest that a search found in this cell. The orbitals with a U have less symmetry than the starting structure, and the atoms were free to follow.", "Any gap is under 0.05 eV. Its Fermi level lies about 0.1 eV above a gap of about 1.5 eV, with 1 electron between them for every 11 atoms, and less than 0.1 eV below a gap of about 0.7 eV, with 1 hole between them for every 11 atoms.", "The crystal comes out as a metal with its U, which suits insulators: a U favours moments, and an order of charges or orbitals that would open a gap can be missed."]}, "run_times": {"relaxation_and_ground_state": ["The learned potential PET-OMat, first guess at the structure, which DFT may not use (11 atoms): 14 s on 4 vCPUs (AMD EPYC).", "r²SCAN+U single point, 6 runs (11 atoms, spin-polarised): from 19 s (60 k-points) to 1.9 min (72 k-points) on 4 vCPUs, summing to 6.0 min.", "r²SCAN+U single point, 11 runs (spin-polarised, light settings): from 23 s (11 atoms, 175 k-points) to 2.9 min (22 atoms, 96 k-points) on 16 vCPUs, summing to 12 min.", "r²SCAN+U search for the lowest filling of the orbitals, 3 runs (11 atoms, 16 k-points, spin-polarised, light settings): 39 s to 2.0 min each on 4 vCPUs, summing to 4.7 min.", "r²SCAN+U relaxation, 6 runs (spin-polarised): from 3.1 min (11 atoms, 240 k-points, 9 steps) to 4.5 min (11 atoms, 540 k-points, 2 steps) on 16 vCPUs, summing to 23 min.", "r²SCAN+U single point with band energies, 2 runs (11 atoms, 588 k-points, spin-polarised): 68 s (bands at 46 k-points) and 3.5 min (bands at 393 k-points) on 16 vCPUs.", "r²SCAN+U single point with density of states (11 atoms, 128 k-points, 1,024-point k-mesh for the density of states, spin-polarised): 35 s on 16 vCPUs (AMD EPYC).", "r²SCAN+U+SOC single point with density of states (11 atoms, 128 k-points, 1,024-point k-mesh for the density of states): 11 min on 16 vCPUs (Intel Xeon).", "Together these used 14 vCPU-hours."]}}